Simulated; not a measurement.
{"formula": "Tl2GeSe3", "space_group": "P-1", "property": "point defect", "of": {"defect": "Ge on Se's site", "site": ["Se", "2i", 0.4842, 0.6025, 0.7353]}, "method": {"name": "HSE06 supercell at one k-point, with the atoms held where r²SCAN+rVV10 left them after a search in PBEsol, and corrected for its size", "program": "VASP 6.6.1, with our DFT code for the band gap and the permittivities, and pydefect 0.10.1 for the correction"}, "notes": ["Charges from +4 to −2 were calculated, in a supercell of 48 atoms whose images lie 11.2 Å apart. There, at one mean-value k-point, away from Γ, VASP relaxed 24 defect structures with PBEsol, and then, with r²SCAN+rVV10, the best at each charge that the defect held. A relaxation stops, often at its first step in the second functional, once it is predicted to gain under 4 meV more in the first or 8 meV in the second, and that gain is counted. One that runs out of steps may have up to 50 meV left. The size correction (after Kumagai and Oba) uses a static permittivity of 15 to 28 by axis. Of three sites it is on the one that is lowest at a charge of −2, by 0.02 and 0.14 eV in PBEsol. Its other charges were started only there, and on another site its levels may differ.", "Only the nearest neighbours are listed, so longer bonds may be left out.", "The remaining notes are on the crystal's structure and ground state.", "The gap in r²SCAN+rVV10 is typically 20 to 30% too narrow, by our tests."], "caution": "Some of these results are doubtful; see the notes after them.", "values": {"host_band_gap_eV": 1.6, "stable_charges": [2, 1, 0, -2], "further_charges_may_be_stable": true, "transition_levels": [{"charges": "+2/+1", "above_valence_band_eV": 0.64, "below_conduction_band_eV": 0.95}, {"charges": "+1/0", "above_valence_band_eV": 0.83, "below_conduction_band_eV": 0.76}, {"charges": "0/-2", "above_valence_band_eV": 1.2, "below_conduction_band_eV": 0.4}]}, "structure": {"cell": {"a": 6.893, "b": 6.885, "c": 8.728, "alpha": 91.09, "beta": 110.97, "gamma": 113.61}, "sites": [["Tl", "2i", 0.1126, 0.4422, 0.3322], ["Tl", "2i", 0.2503, 0.1778, 0.8938], ["Ge", "2i", 0.4318, 0.0483, 0.3126], ["Se", "2i", 0.2245, 0.9656, 0.4932], ["Se", "2i", 0.2357, 0.7755, 0.0794], ["Se", "2i", 0.4842, 0.6025, 0.7353]], "relaxed_in": "r²SCAN+rVV10", "starting_structure": "a calculated one from the Materials Project"}, "ground_state": {"method": "r²SCAN+rVV10", "program": "our DFT code", "energy_above_hull_meV_per_atom": 0, "magnetic_order": "none"}, "notes_on_the_results": {"notes": ["VASP then ran HSE06 on seven of the defect's structures and on the perfect cell, with the atoms held. Those are the states that were stable in r²SCAN or might become so, and the hybrid hasn't tested any other charge. The valence-band top is the perfect cell's highest level, moved by r²SCAN's step from its k-point to the true top, and the gap of 1.6 eV is HSE06's by our DFT code. These values leave out spin–orbit coupling, which narrows the ground state's gap by 0.04 eV.", "As the Fermi level rises through the gap, the defect's charge goes from +2 to +1, then 0, then −2. (+2/+1) lies 0.64 eV above the valence-band top and 0.95 eV below the conduction-band bottom. (+1/0) lies 0.83 eV above the valence-band top and 0.76 eV below the conduction-band bottom. (0/−2) lies 1.20 eV above the valence-band top and 0.40 eV below the conduction-band bottom. It takes more than one electron at once, but there the charge −1 lies 0.09 eV higher, so near that a negative U isn't shown.", "Counting from the valence-band top, the study from r²SCAN+rVV10's energies, in the same gap, has (+2/+1) at 0.52 eV; (+1/0) at 0.71 eV; (0/−2) at 1.05 eV.", "At a charge of −2, it has 1 Ge at 2.44 Å, 1 Se at 2.67 Å and 3 Tl at 2.89 to 3.20 Å, where Se had 1 Ge at 2.32 Å and 3 Tl at 3.08 to 3.32 Å, and lies 0.5 Å off the site, and one Se atom has moved 1.2 Å towards the defect's site. At a charge of 0, it has 1 Se at 2.54 Å, 1 Ge at 2.59 Å and 2 Tl at 3.02 to 3.20 Å, where Se had 1 Ge at 2.32 Å and 1 Tl at 3.08 Å, and lies 0.8 Å off the site, and 2 Se atoms have moved 0.7 to 0.8 Å towards the defect's site. At a charge of +1, with one unpaired electron and 52% of the atoms' spin on one Ge, it has 1 Se at 2.56 Å, 1 Ge at 2.66 Å and 1 Tl at 3.07 Å, where Se had 1 Ge at 2.32 Å and 1 Tl at 3.08 Å (of which 1 Tl is now 3.39 Å away), and lies 0.9 Å off the site, and 2 Se atoms have moved 0.7 to 0.8 Å towards the defect's site. At a charge of +2, it has 2 Se at 2.54 to 2.70 Å and 1 Tl at 2.86 Å, where Se had 1 Ge at 2.32 Å and 1 Tl at 3.08 Å (of which 1 Tl is now 3.93 Å away and 1 Ge is now 3.27 Å away), and lies 1.6 Å off the site, and one Tl atom has moved 0.7 Å off its site.", "The charge +1 is stable by only 0.09 eV, which is within this method's error, so it may not be stable at all."], "on_the_method": {"known_error": "This sort of defect wasn't checked systematically, but donors' levels deeper than 0.1 eV were 0.3 eV from measured ones on average, and anion vacancies' 0.5 eV."}}, "run_times": {"this_property": ["Our DFT code, r²SCAN single point (12 atoms, 36 k-points): 15 s on 4 vCPUs (AMD EPYC).", "Our DFT code, r²SCAN single point (12 atoms, 120 k-points): 12 s on 16 vCPUs (AMD EPYC).", "Our DFT code, r²SCAN single point with band energies, 3 runs (12 atoms, 36 k-points): from 11 s (bands at 75 k-points) to 15 s (bands at 106 k-points) on 16 vCPUs (AMD EPYC), summing to 39 s.", "Our DFT code, HSE06 single point with band energies (12 atoms, 48 k-points, bands at 5 k-points): 2.6 min on 32 vCPUs (Intel Xeon).", "Our DFT code, r²SCAN single point with band energies (12 atoms, 60 k-points, bands at 4 k-points): 34 s on 4 vCPUs (Intel Xeon).", "Our DFT code, r²SCAN DFPT Γ-point phonons, permittivity and Born charges with their ground state (12 atoms, 80 k-points, 180-point k-mesh for the density and further k-points of its own for the field's response): 2.4 min on 16 vCPUs (AMD EPYC).", "Our DFT code, r²SCAN DFPT Γ-point phonons with their ground state (12 atoms, 280 k-points): 3.2 min on 16 vCPUs (AMD EPYC).", "pydefect, finite-size charge corrections, 32 runs: 2 to 3 s each on 4 vCPUs, summing to 72 s.", "Its runs, timed or not, include those on the perfect crystal, and the semilocal search for the defect's structures."]}}